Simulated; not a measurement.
{"formula": "Zr3O", "space_group": "P6_322", "property": "surface energy and work function", "of": {"face": "(1 0 -1 0)", "termination": "Zr2O, with 2 Zr at 1.65 Å beneath it as cut"}, "method": {"name": "r²SCAN on a slab", "program": "dft", "known_error": "In our r²SCAN tests, work functions were 0.2 eV too low on average and up to 0.7 (37 faces of 16 crystals), and five elements' mean surface energies within 21% of measurement; compounds' are untested."}, "notes": ["The surface stress is rough: in our test on one face of a metal, it went from 0.8 to 1.9 N/m with the mesh and the thickness.", "The cut breaks 40.9 Zr–Zr (3.17 to 3.23 Å) and 13.6 Zr–O (2.27 Å) bonds per nm², for the two new faces together.", "The slab is bare and stoichiometric. A learned potential (PET-OMat) chose its cut and starting positions, from which r²SCAN relaxed it. A reconstruction may have been missed, and no other thickness was tried.", "The remaining notes are on the crystal's structure and ground state.", "A real form can lie above another if it is made at high pressure or temperature. DFT can also misrank two forms, as r²SCAN puts rutile above anatase, and hcp Co above bcc."], "values": {"surface_energy_J_per_m2": 1.99, "work_function_eV": 2.99, "tensile_surface_stress_averaged_over_directions_N_per_m": 1.1, "outer_atoms_move_out_from_slab_middle_A": {"O": -0.12, "Zr": -0.14}}, "structure": {"cell": {"a": 5.65, "c": 5.197}, "sites": [["Zr", "6g", 0.3399, 0, 0], ["O", "2c", "1/3", "2/3", 0.25]], "relaxed_in": "r²SCAN", "starting_structure": "a calculated one from the Materials Project", "slab": {"atoms": 24, "thickness_A": 14.7, "surface_cell": {"a": 5.2, "b": 5.65, "gamma": 90.0}}}, "ground_state": {"method": "r²SCAN", "program": "dft", "energy_above_hull_meV_per_atom": 7, "magnetic_order": "none"}, "notes_on_the_results": {"notes": ["Another cut of this face gives 1.89 J/m², as the mean of its two sides.", "The remaining notes are on the crystal's structure and ground state.", "The crystal lies 7 meV per atom above another structure of this formula, a measured one (COD 1535864) in space group R-3c."]}, "run_times": {"this_property": ["The learned potential PET-OMat, first guess at the structure, which DFT may not use (8 atoms): 11 s on 4 vCPUs (Intel Xeon).", "The learned potential PET-OMat, screening and relaxations of candidate slabs, 3 runs (at most 112 atoms): from 32 s (1 face) to 4.1 min (13 faces) on 16 vCPUs, summing to 5.6 min.", "r²SCAN relaxation in a fixed cell, 6 runs (cell with vacuum): from 26 s (24 atoms, 49 k-points, 5 steps) to 4.8 min (80 atoms, 15 k-points, 7 steps) on 16 vCPUs (AMD EPYC), summing to 10 min.", "r²SCAN single point, 8 runs: from 36 s (24 atoms, 110 k-points, cell with vacuum) to 5.2 min (80 atoms, 32 k-points, cell with vacuum) on 16 vCPUs, summing to 14 min.", "r²SCAN single point, 3 runs (8 atoms): from 23 s (1,300 k-points) to 94 s (1,728 k-points) on 4 vCPUs (AMD EPYC), summing to 3.3 min.", "Together these used 8.3 vCPU-hours.", "These runs were for 6 cuts of its faces together."]}}